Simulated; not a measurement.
{"what": "Modifying a surface, as before an etch: OH replaced by Cl, on a rearranged form of hydroxylated β-Ga₂O₃(010), with terminal OH and bridging OH", "coverage": "10 exchanges in the cell, which is 7.3 per nm², or 5 for each (1×1) cell of the unreconstructed face", "series": "The coverage changes, through 1, 3, 7 and 10 in the cell.", "method": "Plane-wave PAW DFT in our DFT code, with a smooth cutoff centred on 570 eV, a Γ-centred 2×2 mesh, a dipole correction, and Gaussian smearing of 0.02 eV, extrapolated to zero. Slabs and gases were relaxed in r²SCAN+rVV10. RPBE, rev-vdW-DF2 and HSE06 are single points on the r²SCAN+rVV10 structures and lattice, and of those only rev-vdW-DF2 has dispersion. The cell keeps the untreated lattice, so a modified layer can be strained. Energies have no zero-point, thermal or spin–orbit terms, and none is a barrier. Each slab's energy had a search for lower electronic states, spin-polarised ones included (a lighter one in HSE06). Each gas is the lowest of a few shapes, in each functional's own lowest spin, which needn't be the measured ground state.", "starting_surface": "Ga₄₈H₃₂O₈₈, over 137.4 Å². The slab was cut from the bulk crystal, with 6 planes, of which the lowest 2 are held. Water was split on it, at places that were sought with the learned potential PET-MAD and ranked in r²SCAN+rVV10. Its back has the same ending, which is held too. All that, and any count in its name, describes the surface as it was first made. A further search with nothing added, on learned potentials and then in DFT, found a rearranged form, which is the start here. Its energy against the first, in eV a cell, is -0.88 in r²SCAN+rVV10, +0.19 in RPBE and -0.45 in rev-vdW-DF2. Back bonds broken: 10 Ga–O. New ones: 11 Ga–O. It has 6 fewer OH and 3 more H₂O. Atoms other than H, N, O, S and halogens that lie over 1.2 Å from the first places that they best match: 7 Ga (up to 1.9 Å). A real surface needn't have this form.", "search": "Basin hopping with short anneals, on the learned potentials PET-MAD-XS and PET-MAD-S (1.6), which have no spin, tried 10,622 structures, with the added atoms on the surface, in its bonds and beneath it. From the lowest, 200 more were tried on another learned potential. The lowest from a search that began on the surface as it was first made was a start and a candidate too. The lowest structures at a neighbouring coverage (after a further search) and with other added elements were also tried here, first on a learned potential. The surface's own atoms could move, but none was added or lost beyond the exchange, which fixes only the net composition. A structure didn't count if a molecule had come off (but for a hydride that hydrogen bonds hold), if two like added atoms had bonded, if one lay among the held atoms, or if it stood over 6 Å above the starting top. DFT calculated 21 of them and relaxed 15, with PET-MAD-S choosing the optimiser's steps. The lowest in this cell needn't be the real surface's form, nor one that it can reach.", "known_errors": "This surface's values haven't been checked against measurements. On elemental metals, r²SCAN+rVV10 overbound 14 measured adatoms by a mean 12% of their bonds (0.41 eV), and RPBE erred by 5%. Against nine measured enthalpies of reactions among main-group gases, the bare electronic energies were off by a mean 2% (0.16 eV) in r²SCAN+rVV10, 8% in RPBE, 5% in rev-vdW-DF2 and 2% in HSE06. Against four of tungsten's fluorides, which also lack spin–orbit coupling, r²SCAN+rVV10 overbound by a mean 7% (0.9 eV). Removal energies haven't been checked against measurements, and aren't etch rates. They can jump by several eV between coverages, with how well the hole heals. Of about 1,600 whose remaining atoms another calculation also reached, a fifth were over 10% lower with the rest in its lowest known form. RPBE's removal energies can be far below the others'. In one test each on Si, TiN and HfO₂, relaxing the slabs in RPBE at its own volume raised them by 1, 5 and 19% (up to 0.65 eV), which closed under a fifth of that difference. A second search, twice as hard and from another seed, ended over 0.05 eV a cell above or below the first in 3 of 78 plain overlayers, and in 33 of 76 rebuilt layers. Those 33 differed by a median 3% of the mean reaction energy (0.04 eV), and four by over 10%. On the same structures and one k-point, VASP differed from our DFT code by a mean 0.7% in both 173 reaction energies (0.01 eV) and 100 removal energies (0.03 eV). Lower structures can still have been missed. A rebuilt layer's shift of levels depends on the structure that its search ended in, which all the methods share. In 76 such layers a second search moved it by a mean 22% (0.24 eV) in r²SCAN+rVV10, and by up to 2 eV, with a change of sign. It moved 78 plain overlayers' shifts by a mean 4%, and seven of those by 0.05 to 0.5 eV.", "lowest_structure_in_r²SCAN+rVV10": "Back bonds broken in the cell, besides those of the atoms that were exchanged: 9 (1 of them to the starting surface's bridging OH, NHₓ or F). Added atoms that lie beneath a neighbour: 0. Atoms other than H, N, O, S and halogens that lie over 1.2 Å from the starting places that they best match: 7 Ga (up to 1.9 Å). New bonds among the surface's own atoms: 6 Ga–O. These changes count from the rearranged start. Of the back bonds of the surface as it was first made it breaks fewer (none), so some may only undo that rearrangement. New bonds to the starting surface's terminal groups aren't counted, though those can take part. The starting surface had 3 H₂O more.", "reaction_energies_eV (negative is downhill)": [{"reaction": "OH(surface) + HCl(g) → Cl(surface) + H₂O(g)", "mean_from_the_starting_surface": {"r²SCAN+rVV10": -0.15, "RPBE": -0.17, "rev-vdW-DF2": -0.17, "HSE06": -0.16}, "methods_on_its_sign": "they agree", "mean_from_7_to_10_in_the_cell": {"r²SCAN+rVV10": 0.17, "RPBE": 0.25, "rev-vdW-DF2": 0.15, "HSE06": 0.22}}, {"reaction": "OH(surface) + 1/2 Cl₂(g) → Cl(surface) + 1/2 O₂(g) + 1/2 H₂(g)", "mean_from_the_starting_surface": {"r²SCAN+rVV10": 1.38, "RPBE": 1.28, "rev-vdW-DF2": 1.39, "HSE06": 1.47}, "methods_on_its_sign": "they agree"}], "taking_off_an_atom": {"about": "The energy to take one atom of the surface into the gas, alone or with ligands from within 5 Å. PET-MAD-S ranked up to 12 unlike atoms that have enough within that reach, mostly with only their own and the nearest others, and DFT relaxed what the easiest of those left behind. That had no further search, so each value is an upper bound on its reaction's energy in this cell. A lone atom was taken from a modified site. Bonds and moves are net changes, since a like atom can drop into the hole. Only these products were tried.", "from_this_surface": [{"leaves_as": "GaCl₃(g)", "its_unpaired_electrons_in_r²SCAN+rVV10": 0, "energy_eV": {"r²SCAN+rVV10": 3.59, "RPBE": 0.54, "rev-vdW-DF2": 2.77, "HSE06": 2.28}, "methods_on_the_sign": "they agree", "bonds_cut": {"Ga–O": 4, "Ga–Cl": 3}, "net_bonds_gained_by_the_rest": {"Ga–O": 2}, "its_ligands": "It had 1 of its 3 ligands, and took 2 from other atoms.", "atoms_tried": 12, "largest_move_of_the_rest_Å": 1.44}]}, "the_modified_layer": {"about": "All in r²SCAN+rVV10, as means over each group. For the surface's own atoms, two numbers are the values before and after the modification. Bonds are judged by distance. A back bond joins two of the starting surface's atoms, other than H and terminal groups, and counts as broken once it's 25% longer or another atom has gone into it. ICOHP (more negative for a stronger covalent bond, and not a bond energy) and the bond order ICOBI come from our DFT code's own, still provisional projection, and compare only between bonds of the same elements. Bader's charges are left out where their basins are in doubt. Löwdin's depend on the projection, and show only trends.", "added_atoms": [{"atoms": "8 Cl, bonded to 1 Ga", "height_over_those_Å": 1.72, "Bader_charge_e": -0.61, "Löwdin_charge_e": -0.24, "Cl–Ga": {"length_Å": 2.203, "range_Å": [2.12, 2.31], "ICOHP_eV": -6.47, "ICOBI": 0.8}}, {"atoms": "2 Cl, bonded to 2 Ga", "height_over_those_Å": 1.46, "Bader_charge_e": -0.56, "Löwdin_charge_e": -0.07, "Cl–Ga": {"length_Å": 2.341, "range_Å": [2.2, 2.57], "ICOHP_eV": -4.6, "ICOBI": 0.57}}], "lowest_and_highest_added_atom_over_the_starting_top_Å": [-1.54, 0.11], "mean_distance_to_the_nearest_like_added_atom_Å": {"Cl": 3.43}, "the_surface's_atoms": [{"atoms": "7 Ga, bonded to 1 Cl of the added atoms", "rise_Å": 0.06, "Bader_charge_e": [1.99, 1.91], "change_of_Löwdin_charge_e": -0.13, "back_bonds_an_atom": {"before": 4.4, "kept": 2.4, "broken": 0.9, "lost_in_the_exchange": 1.1, "new": {"O": 0.7}}, "kept_back_bonds": {"to": "O", "length_Å": [1.904, 1.882], "ICOHP_eV": [-5.36, -5.42], "ICOBI": [0.541, 0.552]}}, {"atoms": "1 Ga, bonded to 2 Cl of the added atoms", "rise_Å": 0.08, "Bader_charge_e": [2.03, 1.83], "change_of_Löwdin_charge_e": -0.19, "back_bonds_an_atom": {"before": 6.0, "kept": 2.0, "broken": 2.0, "lost_in_the_exchange": 2.0}, "kept_back_bonds": {"to": "O", "length_Å": [1.97, 1.807], "ICOHP_eV": [-4.44, -6.18], "ICOBI": [0.422, 0.648]}}, {"atoms": "1 Ga, bonded to 3 Cl of the added atoms", "rise_Å": 0.32, "Bader_charge_e": [1.94, 1.86], "change_of_Löwdin_charge_e": -0.3, "back_bonds_an_atom": {"before": 3.0, "kept": 2.0, "broken": 1.0, "new": {"O": 1.0}}, "kept_back_bonds": {"to": "O", "length_Å": [1.817, 1.92], "ICOHP_eV": [-6.48, -4.91], "ICOBI": [0.679, 0.501]}}], "broken_back_bonds_in_the_cell": 9}, "levels_eV": {"about": "The edges are the highest filled and lowest empty levels on the mesh, from the vacuum over the top face. The whole slab's are often states of its untreated back, so the upper half's take only levels with a third or more of their weight above about the starting slab's middle, and can jump by 1 eV or more as a level crosses that share. They are a thin slab's, which may be surface states, and aren't the bulk's ionisation energy or electron affinity.", "edges": {"r²SCAN+rVV10": {"before": {"whole_slab": [-6.31, -2.84], "upper_half": [-6.39, -2.84]}, "after": {"whole_slab": [-8.14, -4.97], "upper_half": [-8.14, -4.97]}}, "HSE06": {"before": {"whole_slab": [-7.13, -2.46], "upper_half": [-7.17, -2.46]}, "after": {"whole_slab": [-8.79, -4.62], "upper_half": [-8.79, -4.62]}}}, "rise_of_the_vacuum_level_over_the_held_atoms'_potential": {"r²SCAN+rVV10": 2.25, "RPBE": 2.23, "rev-vdW-DF2": 2.12, "HSE06": 2.29}}, "other_structures": {"others_that_r²SCAN+rVV10_relaxed_to_within_0.01_to_0.2_eV_a_cell": 2, "some_with_other_sites_or_bonds (which needn't be the next lowest)": [{"r²SCAN+rVV10_energy_above_this_one_eV_a_cell": 0.81, "added_atoms": "6 Cl bonded to 1 Ga; 4 Cl bonded to 2 Ga. Broken bonds of the surface's own: 0. New ones: 1."}]}, "structure": {"about": "Relaxed in r²SCAN+rVV10, in Cartesian Å, and without its 104 deepest atoms.", "cell": [[11.595, 0.0, 0.0], [-2.913, 11.854, 0.0], [0.0, 0.0, 31.0]], "added": ["Cl 10.00 0.22 13.88", "Cl 0.24 7.94 13.73", "Cl 3.72 11.72 13.64", "Cl 3.69 3.92 13.64", "Cl 4.61 7.84 13.54", "Cl 3.04 0.07 13.46", "Cl 7.17 3.92 13.43", "Cl 10.53 3.87 13.38", "Cl 8.75 9.79 12.32", "Cl 8.73 6.38 12.23"], "others": ["H 3.24 6.33 12.44", "H -0.14 5.56 12.43", "H 6.14 2.49 12.42", "H 6.13 5.55 12.41", "H 2.42 9.51 12.37", "H 0.22 2.45 12.35", "Ga 10.06 0.95 11.89", "Ga 8.82 3.84 11.83", "Ga 4.36 10.78 11.82", "Ga -1.08 10.94 11.79", "Ga 4.22 1.11 11.78", "O 0.11 1.80 11.64", "O 2.83 5.94 11.64", "O 5.79 2.03 11.62", "O 5.83 5.98 11.58", "O 0.09 5.98 11.58", "Ga 5.58 7.90 11.56", "Ga -0.04 7.88 11.56", "O 5.88 9.78 11.56", "Ga 3.05 4.02 11.54", "O 2.88 9.66 11.53", "O 8.61 2.00 11.52", "O 2.79 2.15 11.43", "O 0.20 9.75 11.41", "O 10.14 0.01 10.27", "O 4.35 0.05 10.26", "O 4.35 11.78 10.25", "Ga 7.21 1.86 10.23", "O 9.92 4.08 10.22", "O -1.39 11.82 10.22", "O 7.39 3.88 10.19", "Ga 1.39 1.89 10.18", "O 1.55 3.92 10.16", "O 7.08 8.02 10.16", "Ga 8.69 7.10 10.15", "Ga -0.04 4.85 10.14", "Ga 7.15 9.99 10.14", "Ga 1.53 9.96 10.13", "Ga 5.83 4.85 10.12", "Ga 2.88 6.99 10.12", "O -1.29 7.90 10.09", "O 1.31 7.93 10.07", "O 4.20 4.05 10.05", "O 4.48 7.84 10.04"]}, "run_times": ["r²SCAN+rVV10 relaxation of the starting surface in our DFT code, with other functionals' single points, 2 runs (168 atoms): 1,103 to 1,606 s each on 16 vCPUs (AMD EPYC, Intel Xeon Platinum 8488C).", "r²SCAN+rVV10 relaxations of a gas in our DFT code, with other functionals' single points, 6 runs (2 to 4 atoms): 29 to 800 s each on 8 vCPUs (AMD EPYC).", "relaxations with the treatment undone, on the learned potential PET-MAD-S (1.6): 725 s on 16 vCPUs (AMD EPYC 9755).", "HSE06 single points in our DFT code, from r²SCAN+rVV10's states, 2 runs (158 to 168 atoms): 64 to 155 s each on one H100.", "basin hopping on the learned potentials PET-MAD-XS and PET-MAD-S (1.6), 4 runs (158 atoms): 5,387 to 7,875 s each on 16 vCPUs (AMD EPYC, Intel Xeon).", "random changes to structures, with no calculation: 10 s on 4 vCPUs (Intel Xeon).", "relaxations with a learned potential, and not DFT, 2 runs (158 atoms): 3 to 29 s each on one shared H100.", "r²SCAN+rVV10 relaxations of a coverage's candidates in our DFT code, with other functionals' single points (158 atoms): 8,377 s on 16 vCPUs (AMD EPYC 9755).", "r²SCAN+rVV10 relaxations of the surfaces that products leave behind, in our DFT code, with other functionals' single points (154 atoms): 1,767 s on 16 vCPUs (Intel Xeon 6975P-C)."]}